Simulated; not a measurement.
{"material": "amorphous SiO₂/largely crystalline HfO₂ with an oxide layer of 75% Ho and 25% Gd", "family": "dipole layers between amorphous silica and largely crystalline hafnia", "design": {"dopant": "Ho", "codopant": "Gd", "share": 25}, "added_cations_1e14_per_cm2": {"Gd": 1.81, "Ho": 5.44}, "method": "Learned potentials made this structure. NEP89 quenched the two films, and PET-MAD relaxed them, and then, with every mass set to 25 u, melted the middle of the stack at 5000 K, held it at 3200 K for 4.5 ps, cooled it to 1400 K in 9 ps and then to 100 K, and relaxed it. r²SCAN in VASP at 420 eV (PAW, Γ point, dipole correction) then relaxed it for up to 12 steps, towards 0.12 eV/Å. Atoms tagged 0 stayed where the potentials put them, and those tagged 2 moved as one body. A threshold shift is the vacuum step of a blank, which is the same stack with a layer of HfO₂, less this stack's. The learned potential is poor for open 4f shells, so it melted Y in place of Gd, and only the DFT relaxation tells the two apart. There Gd is trivalent, with its 4f electrons held in the core, so their levels are left out of the gap. The learned potential is poor for open 4f shells, so it melted Y in place of Ho, and only the DFT relaxation tells the two apart. There Ho is trivalent, with its 4f electrons held in the core, so their levels are left out of the gap. Our DFT code has no PAW file of Eu, Gd or Yb with 4f in the core, so VASP calculated these cells. The undoped ones are our DFT code's.", "check_against_measurements": "This method missed its check: for six elements, differences between mean shifts were 0.32 V off, where 0.25 was allowed and predicting no change gives 0.44. That supports a large change's direction, and not its size. The other quantities are unchecked. Measured with Gd alone, in other stacks: about −0.35 V from a cap of unknown dose, though +0.11 V without the gate's silicon overlayer (Caraveo-Frescas et al., Applied Physics Letters, 2012). No measured shift was compared for Ho.", "limits": "There is no silicon channel, gate metal or fixed charge, and the layer was put at the interface by hand. The potentials have no explicit long-range electrostatics. PET-MAD's energies favour large dipoles more than r²SCAN's do, so it probably exaggerates differences between layers. The slab's free faces can set its gap. The melt's height is fixed by an assumed volume for each oxide, which the added thickness mostly repeats.", "note": "This is one small glass. Its step scatters from glass to glass by 0.6 to 1.2 V, depending on the layer, so only the mean of many is a prediction. A state's shares are of its weight inside VASP's PAW spheres, and another division would give other shares.", "caution": "Some of these results are doubtful; see the notes after them.", "zero_of_the_shifts": "The blank only adds HfO₂ to HfO₂, which should shift nothing, yet its vacuum step lies 0.26 ± 0.05 V from that of the stack with no layer, for an unknown cause. So the zero of these shifts is unsure by about that much, and those from the blank were mostly more negative than the measured ones. This layer's mean shift is negative from the blank and positive from the stack with no layer, so the calculation doesn't show which way it moves a threshold.", "threshold_shift_of_all_cells_V": {"mean": -0.245, "standard_error": 0.076, "cells": 127, "mean_from_the_stack_with_no_layer": 0.015}, "r2SCAN": {"vacuum_step_hafnia_less_silica_eV": -2.558, "slab_gap_eV": 3.273, "highest_filled_state_shares": {"O": 0.95, "Si": 0.0, "Hf": 0.0, "Ho": 0.03, "Gd": 0.02}, "lowest_empty_state_shares": {"O": 0.19, "Si": 0.0, "Hf": 0.8, "Ho": 0.0, "Gd": 0.0}, "threshold_shift_V": 1.81, "largest_force_left_eV_per_angstrom": 0.079, "dopants": {"Gd": {"effective_coordination_number": 5.76, "oxygen_bond_angstrom": 2.321, "share_of_its_oxygens_on_Si": 0.62, "share_of_its_oxygens_on_Hf": 0.38}, "Ho": {"effective_coordination_number": 5.07, "oxygen_bond_angstrom": 2.24, "share_of_its_oxygens_on_Si": 0.5, "share_of_its_oxygens_on_Hf": 0.54}}, "Si_O_Si_bridges": 41, "oxygens_on_one_Si": 15, "O_O_bonds": 0}, "structure_from_the_learned_potentials": {"cell_angstrom": [10.5, 10.5, 29.0], "elements": "O Si Si O Si Si O O O O O O O O Si Si O Si O O Si O Si O O O O O O O O O Si Si Si Si O Si O O O O O O O O O Si Si Si O O Si O Si Si Si O O Si O Si O O O O O O O O Si O O O O Hf O Hf Hf O O Hf O O Hf O O O O O O O O O Hf O O O O Hf Hf O Hf Hf Hf O O Hf O Hf O O Hf Hf Hf O Hf O Hf Hf O Hf O O O O O O O O O O O O Hf O O Hf O O Hf Hf O O O Ho Ho O O O O O O Gd Ho Ho O Ho Ho Gd O O O O", "tags": "00111101010010011110101010000111100000111001111110000100010111100000100121211221211121122222111212121221122221222221121211111112212111122221121211111111111111111111", "positions_angstrom": [[3.792, 8.636, 7.584], [7.759, 6.128, 5.851], [9.13, 1.12, 9.192], [4.33, 9.487, 12.289], [10.387, 8.917, 8.81], [1.075, 0.612, 10.642], [2.529, 9.743, 5.655], [4.206, 4.95, 9.782], [0.84, 8.974, 7.459], [9.778, 7.408, 8.905], [9.82, 1.981, 7.987], [0.315, 0.647, 5.967], [0.818, 9.589, 10.053], [5.934, 2.507, 5.561], [5.158, 8.145, 8.326], [3.986, 8.279, 13.437], [7.408, 8.092, 14.197], [3.255, 0.863, 8.954], [4.556, 6.906, 12.873], [5.305, 6.587, 7.943], [10.174, 6.927, 15.687], [7.894, 6.068, 7.462], [4.733, 9.624, 10.683], [7.062, 10.428, 5.515], [5.856, 2.931, 9.761], [6.581, 5.103, 5.403], [7.075, 1.338, 7.713], [5.059, 8.904, 5.278], [7.426, 7.683, 5.442], [5.254, 8.276, 9.939], [4.482, 8.569, 14.996], [7.773, 1.473, 9.926], [8.048, 5.15, 11.323], [0.003, 4.905, 5.99], [1.467, 10.311, 6.74], [2.9, 5.617, 5.784], [6.392, 8.9, 7.583], [5.436, 4.038, 5.869], [9.013, 6.74, 16.819], [5.721, 0.358, 10.432], [10.175, 1.405, 10.466], [0.161, 3.307, 5.837], [8.515, 2.015, 5.664], [3.409, 9.971, 9.817], [1.321, 0.696, 12.247], [8.737, 4.004, 12.188], [0.936, 5.936, 15.992], [6.921, 1.592, 15.543], [6.217, 1.455, 9.187], [7.073, 1.446, 6.095], [10.377, 5.223, 7.589], [4.625, 1.343, 8.293], [3.629, 8.592, 5.948], [8.68, 5.165, 9.802], [6.535, 8.962, 5.944], [9.963, 1.967, 6.367], [4.356, 5.309, 8.208], [9.357, 6.395, 14.366], [9.2, 5.596, 5.269], [5.24, 4.035, 10.684], [2.36, 1.6, 10.179], [8.601, 7.514, 13.291], [9.212, 10.042, 8.725], [1.372, 5.433, 5.316], [4.016, 4.548, 5.197], [2.956, 5.472, 7.41], [5.168, 4.098, 7.484], [2.117, 0.875, 7.814], [6.411, 4.985, 11.287], [3.246, 7.139, 5.377], [9.157, 5.873, 8.442], [7.726, 3.838, 20.21], [4.279, 7.406, 23.803], [3.446, 5.443, 15.757], [0.781, 10.22, 23.758], [5.951, 9.829, 19.237], [4.233, 9.246, 20.081], [0.781, 3.6, 22.268], [4.281, 8.852, 22.281], [5.833, 4.367, 18.495], [6.033, 5.015, 21.786], [9.597, 4.812, 19.56], [0.708, 3.628, 20.071], [6.828, 8.276, 17.895], [4.28, 3.6, 22.27], [6.017, 4.825, 15.308], [2.8, 0.577, 14.619], [6.033, 10.265, 21.796], [0.78, 4.966, 23.743], [7.778, 10.22, 23.757], [7.783, 4.967, 23.743], [2.531, 5.014, 21.787], [3.348, 1.211, 18.551], [0.988, 0.89, 19.273], [2.451, 9.769, 19.124], [7.778, 2.162, 23.799], [7.85, 0.435, 16.214], [7.778, 7.407, 23.801], [10.283, 3.715, 14.793], [6.03, 6.262, 23.373], [3.74, 0.697, 16.385], [4.279, 2.16, 23.801], [0.781, 8.854, 22.283], [1.953, 2.618, 18.688], [4.76, 4.263, 16.774], [2.531, 2.486, 21.986], [9.531, 7.739, 21.991], [7.78, 8.853, 22.282], [9.529, 10.266, 21.801], [6.195, 5.657, 19.899], [6.03, 7.739, 21.99], [2.53, 10.266, 21.798], [9.53, 6.261, 23.373], [9.529, 1.019, 23.382], [2.53, 6.262, 23.373], [0.797, 9.067, 20.192], [8.634, 7.842, 18.476], [0.78, 2.162, 23.797], [7.382, 2.638, 18.59], [6.03, 1.015, 23.38], [3.583, 2.769, 16.334], [9.762, 10.479, 19.776], [7.771, 2.514, 14.515], [6.495, 2.684, 16.727], [8.811, 4.119, 17.791], [4.499, 3.439, 12.012], [6.285, 1.225, 19.346], [9.53, 2.487, 21.987], [4.284, 10.218, 23.755], [2.587, 7.685, 18.396], [4.282, 4.966, 23.743], [0.348, 6.285, 19.305], [8.994, 1.473, 18.653], [5.058, 10.015, 17.418], [2.427, 6.107, 19.561], [9.531, 5.014, 21.785], [6.029, 2.487, 21.987], [7.779, 3.601, 22.268], [2.531, 7.74, 21.991], [2.88, 4.511, 18.444], [1.625, 4.005, 15.536], [2.53, 1.017, 23.381], [7.919, 9.221, 20.056], [0.78, 7.406, 23.802], [4.404, 6.347, 19.998], [6.455, 9.137, 15.784], [4.507, 5.005, 13.641], [9.674, 8.599, 12.852], [5.556, 0.844, 15.08], [2.404, 8.12, 13.775], [8.064, 6.369, 19.717], [0.349, 8.386, 15.639], [2.558, 3.582, 13.845], [8.294, 4.509, 15.596], [3.226, 1.713, 12.872], [2.538, 7.729, 16.122], [8.188, 6.601, 12.03], [10.141, 0.668, 16.668], [9.595, 2.345, 13.186], [0.79, 9.603, 13.72], [2.235, 9.904, 17.054], [10.2, 0.756, 14.595], [1.008, 2.591, 16.971], [9.741, 9.432, 18.044]]}, "structure_after_r2SCAN": {"cell_angstrom": [10.5, 10.5, 29.0], "elements": "O Si Si O Si Si O O O O O O O O Si Si O Si O O Si O Si O O O O O O O O O Si Si Si Si O Si O O O O O O O O O Si Si Si O O Si O Si Si Si O O Si O Si O O O O O O O O Si O O O O Hf O Hf Hf O O Hf O O Hf O O O O O O O O O Hf O O O O Hf Hf O Hf Hf Hf O O Hf O Hf O O Hf Hf Hf O Hf O Hf Hf O Hf O O O O O O O O O O O O Hf O O Hf O O Hf Hf O O O Ho Ho O O O O O O Gd Ho Ho O Ho Ho Gd O O O O", "tags": "00111101010010011110101010000111100000111001111110000100010111100000100121211221211121122222111212121221122221222221121211111112212111122221121211111111111111111111", "positions_angstrom": [[3.792, 8.636, 7.584], [7.759, 6.128, 5.851], [9.093, 1.105, 9.151], [4.346, 9.496, 12.236], [10.38, 8.911, 8.799], [1.068, 0.683, 10.551], [2.529, 9.743, 5.655], [4.222, 4.946, 9.78], [0.84, 8.974, 7.459], [9.774, 7.403, 8.916], [9.82, 1.981, 7.987], [0.315, 0.647, 5.967], [0.81, 9.644, 10.023], [5.934, 2.507, 5.561], [5.158, 8.145, 8.326], [4.084, 8.217, 13.291], [7.556, 8.119, 14.0], [3.258, 0.876, 8.934], [4.739, 6.904, 12.698], [5.305, 6.587, 7.943], [10.299, 6.869, 15.384], [7.894, 6.068, 7.462], [4.734, 9.658, 10.652], [7.062, 10.428, 5.515], [5.978, 2.997, 9.632], [6.581, 5.103, 5.403], [7.075, 1.338, 7.713], [5.059, 8.904, 5.278], [7.426, 7.683, 5.442], [5.276, 8.322, 9.926], [4.553, 8.528, 14.851], [7.757, 1.401, 9.945], [8.073, 5.179, 11.284], [0.003, 4.905, 5.99], [1.467, 10.311, 6.74], [2.9, 5.617, 5.784], [6.392, 8.9, 7.583], [5.436, 4.038, 5.869], [9.122, 6.672, 16.491], [5.65, 0.454, 10.45], [10.152, 1.458, 10.418], [0.161, 3.307, 5.837], [8.515, 2.015, 5.664], [3.384, 9.993, 9.817], [1.308, 0.831, 12.146], [8.711, 4.142, 12.333], [1.026, 5.838, 15.683], [7.0, 1.497, 15.224], [6.216, 1.468, 9.165], [7.073, 1.446, 6.095], [10.377, 5.223, 7.589], [4.625, 1.343, 8.293], [3.629, 8.592, 5.948], [8.73, 5.079, 9.779], [6.535, 8.962, 5.944], [9.963, 1.967, 6.367], [4.356, 5.309, 8.208], [9.517, 6.423, 14.016], [9.2, 5.596, 5.269], [5.314, 4.026, 10.599], [2.375, 1.663, 10.124], [8.712, 7.585, 13.027], [9.204, 10.032, 8.7], [1.372, 5.433, 5.316], [4.016, 4.548, 5.197], [2.956, 5.472, 7.41], [5.168, 4.098, 7.484], [2.117, 0.875, 7.814], [6.444, 4.992, 11.242], [3.246, 7.139, 5.377], [9.157, 5.873, 8.442], [7.893, 3.728, 19.804], [4.436, 7.268, 23.378], [3.537, 5.346, 15.498], [0.939, 10.082, 23.334], [6.102, 9.76, 18.93], [4.388, 9.133, 19.736], [0.938, 3.462, 21.844], [4.439, 8.714, 21.856], [5.981, 4.284, 18.138], [6.191, 4.877, 21.362], [9.748, 4.687, 19.126], [0.834, 3.479, 19.695], [6.906, 8.14, 17.598], [4.438, 3.461, 21.846], [6.072, 4.727, 14.957], [2.885, 0.511, 14.349], [6.19, 10.127, 21.372], [0.938, 4.827, 23.319], [7.936, 10.081, 23.333], [7.94, 4.828, 23.319], [2.689, 4.876, 21.363], [3.494, 1.097, 18.257], [1.132, 0.766, 18.898], [2.605, 9.659, 18.793], [7.936, 2.023, 23.374], [7.935, 0.394, 15.98], [7.936, 7.268, 23.377], [10.423, 3.571, 14.464], [6.187, 6.123, 22.949], [3.861, 0.585, 16.08], [4.436, 2.022, 23.377], [0.938, 8.715, 21.859], [2.104, 2.493, 18.361], [4.868, 4.139, 16.458], [2.689, 2.347, 21.561], [9.688, 7.601, 21.567], [7.938, 8.714, 21.858], [9.687, 10.127, 21.377], [6.374, 5.581, 19.501], [6.187, 7.6, 21.566], [2.688, 10.128, 21.374], [9.687, 6.122, 22.949], [9.686, 0.88, 22.958], [2.688, 6.123, 22.949], [0.918, 8.947, 19.794], [8.735, 7.768, 18.118], [0.938, 2.024, 23.373], [7.531, 2.567, 18.17], [6.188, 0.876, 22.956], [3.682, 2.653, 16.033], [9.908, 10.396, 19.384], [7.857, 2.363, 14.168], [6.532, 2.595, 16.373], [8.938, 4.017, 17.37], [4.614, 3.352, 11.896], [6.484, 1.147, 18.986], [9.687, 2.348, 21.563], [4.442, 10.08, 23.33], [2.753, 7.578, 18.108], [4.439, 4.827, 23.319], [0.563, 6.11, 18.949], [9.157, 1.431, 18.331], [5.2, 9.966, 17.161], [2.608, 5.978, 19.237], [9.689, 4.876, 21.361], [6.186, 2.348, 21.562], [7.937, 3.463, 21.844], [2.689, 7.602, 21.566], [3.063, 4.365, 18.147], [1.713, 3.921, 15.256], [2.688, 0.878, 22.956], [8.068, 9.111, 19.7], [0.938, 7.268, 23.378], [4.582, 6.247, 19.65], [6.545, 9.088, 15.549], [4.546, 4.991, 13.415], [9.757, 8.676, 12.554], [5.655, 0.707, 14.774], [2.508, 7.965, 13.585], [8.261, 6.262, 19.34], [0.494, 8.314, 15.388], [2.635, 3.54, 13.58], [8.39, 4.471, 15.002], [3.298, 1.708, 12.643], [2.644, 7.624, 15.884], [8.209, 6.705, 11.782], [10.225, 0.658, 16.372], [9.687, 2.224, 12.884], [0.943, 9.556, 13.485], [2.393, 9.785, 16.752], [10.218, 0.69, 14.322], [1.132, 2.501, 16.674], [9.806, 9.376, 17.666]]}, "notes_on_the_results": {"known_limit": "Where our DFT code holds a lanthanide's 4f shell in the core, it uses pslibrary's PAW files with an added f projector. That projector was set by agreement with VASP, so a repeat in VASP isn't wholly independent. "}, "run_times": ["melt and quench of 2 cells with the learned potential PET-MAD, 64 runs (164 atoms): 2,476 to 5,236 s each on 4 vCPUs (AMD EPYC, Intel Xeon).", "r²SCAN relaxation in VASP, 128 runs (164 atoms): 1,748 to 6,874 s each on 16 vCPUs (AMD EPYC, Intel Xeon).", "HSE06 single point in VASP, 4 runs (164 atoms): 1,313 to 2,103 s each on 16 vCPUs (AMD EPYC, Intel Xeon)."]}